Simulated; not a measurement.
{"formula": "Co2AuTe4", "space_group": "Fd-3m", "property": "Mössbauer parameters", "of": {"nucleus": "197Au"}, "method": {"name": "r²SCAN", "program": "dft", "known_error": "In our tests on ten salts, and no alloy, its splittings missed the measured ones by 0.4 mm/s on average, and by as much where they were small."}, "notes": ["The parameters are for atoms at rest. They are calculated with harder PAW data than usual. Velocities are for the γ ray of 77.3 keV.", "The values leave out spin–orbit coupling."], "structure": {"origin_choice": 2, "cell": {"a": 10.913}, "sites": [["Co", "16c", 0, 0, 0], ["Au", "8b", 0.375, 0.375, 0.375], ["Te", "32e", 0.2336, 0.2336, 0.2336]], "relaxed_in": "r²SCAN", "starting_structure": "a calculated one from the Alexandria database"}, "values": {"sites": {"Au": {"isomer_shift_mm_per_s": null, "quadrupole_splitting_mm_per_s": 0}}}, "ground_state": {"method": "r²SCAN", "program": "dft", "energy_above_hull_meV_per_atom": 0, "magnetic_order": "none"}, "notes_on_the_results": {"notes": ["At Au the isomer shift comes out as +1.22 mm/s.", "By Löwdin's projections, Au's d orbitals hold 9.71 electrons. These counts move charge from anions to cations, so they compare only between sites with like neighbours, and to about 0.03 electron.", "The isomer shift is against a source in Pt, from the density at the nucleus by a straight line that is fitted to the measured shifts of 12 sites. It misses those by nearly a fifth of their range, so the shift isn't given as a value."]}, "run_times": {"this_property": ["r²SCAN single point with electric field gradients (14 atoms, 9×9×9 k-mesh, 800 eV cutoff): 28 s on 16 vCPUs (AMD EPYC).", "r²SCAN single point with electric field gradients (14 atoms, 7×7×7 k-mesh, 800 eV cutoff): 45 s on 4 vCPUs (AMD EPYC).", "r²SCAN single point (14 atoms, 7×7×7 k-mesh): 24 s on 4 vCPUs (AMD EPYC).", "Together these used 12 vCPU-minutes."]}}